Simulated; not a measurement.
{"series": "Layers of Pt(Cp)* (Cp is cyclopentadienyl, C5H5), on the faces of conductors", "what_changes": "the face", "about": "These values are gathered from the members' own records, and the series may have further members that aren't given here. A pair of members is compared in the methods that have both. The methods disagree on it if two put it in opposite orders, each by more than any stated margin, and it's otherwise too close to tell if one is within that margin. Signs are counted likewise. A percentage is null where the mean size is within the margin. Agreement between methods doesn't show that they're right.", "quantities": [{"quantity": "the rise in the mean energy of a copy from a lone one to 1.5 a nm², with the layer's energy taken as linear between the calculated counts, in eV", "methods_and_checks": ["Plane-wave PAW DFT. rev-vdW-DF2 made the structures and vibrations, from starts that learned potentials proposed, and r²SCAN+rVV10, optB88-vdW and RPBE are single points on those structures. optB88-vdW is close kin to rev-vdW-DF2, so their agreement shows little. RPBE has no dispersion, so it binds large fragments too weakly, to the slab and to each other. A star marks what is adsorbed. Energies are electronic, with no zero-point energy unless they say so. PET-MAD ran with D3 dispersion. Each layer is the lowest that was found with every copy whole and touching the slab, and with no atom of the slab over about 1.8 Å from its site. It has to repeat with the cell, so an order that doesn't fit is missed. Copies may not come within bonding distance, of about 1.25 single bonds, except by metal, Si or B atoms, or as bare P. Nothing here tests a layer against breaking up, or against a compound of the film. Against the 7 densest layers seen in vacuum on Ru and Rh, the mean absolute error was 0.10 of a layer (17% of the mean size) in rev-vdW-DF2, 0.14 (23%) in r²SCAN+rVV10, 0.10 (17%) in optB88-vdW and 0.08 (14%) in RPBE. Ours end where one more molecule binds by under 30 kT, partly at assumed temperatures, and Cl's and Br's were 56% and 31% too dense in rev-vdW-DF2, though slow sticking may limit the measured ones. Against 2 measured falls of binding with coverage on Ru, the mean absolute error was 0.18 eV (41% of the mean size) in rev-vdW-DF2, 0.15 (34%) in r²SCAN+rVV10, 0.18 (40%) in optB88-vdW and 0.07 (16%) in RPBE. So rev-vdW-DF2 met our pass mark (20% in the layers, and 0.2 eV and 50% in the falls). No measured case was of a large ligand, or on Mo or a compound."], "members": [{"member": "Pt(111)", "rev-vdW-DF2": 0.17, "r²SCAN+rVV10": 0.15, "optB88-vdW": 0.16, "RPBE": 0.41}, {"member": "PtSi(011)", "note": "Its own record lists doubts. ", "r²SCAN+rVV10": 0.07, "optB88-vdW": -0.05, "RPBE": 0.18}]}]}